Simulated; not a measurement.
{"formula": "CaB2C2", "space_group": "I4/mcm", "property": "quasiparticle band gap", "method": {"name": "G₀W₀ from r²SCAN, without phonons or spin–orbit coupling", "program": "dft", "known_error": "In our tests on 44 semiconductors without heavy atoms, none an oxide, G₀W₀ from r²SCAN missed the measured band gap by 0.15 eV on average, and was more often too wide."}, "notes": ["The DFT code gives the quasiparticle levels, and our own scripts extrapolate them in plane waves and k-points and interpolate them onto a denser mesh of k-points.", "Coordinates of k are in the reciprocal axes of the conventional cell."], "structure": {"cell": {"a": 5.346, "c": 7.391}, "sites": [["Ca", "4a", 0, 0, 0.25], ["B", "8h", 0.1385, 0.6385, 0], ["C", "8h", 0.3404, 0.8404, 0]], "relaxed_in": "r²SCAN", "starting_structure": "a calculated one from the Materials Project"}, "values": {"band_gap_eV": 1.02, "gap_type": "indirect", "valence_top_at": "near k = (0.3, 0.3, 0)", "conduction_bottom_at": "near k = (0, 0, 0.82)", "least_direct_gap_eV": 1.62, "least_direct_gap_at": "near k = (0.07, 0.07, 0.8)", "numerical_error_eV": 0.08, "quasiparticle_weight_at_valence_top": 0.75, "quasiparticle_weight_at_conduction_bottom": 0.77, "gap_between_the_same_states_in_r²SCAN_eV": 0.67, "gap_between_the_same_states_with_bare_exchange_eV": 5.2}, "ground_state": {"method": "r²SCAN", "program": "dft", "energy_above_hull_meV_per_atom": 0, "band_gap_eV": 0.67, "magnetic_order": "none"}, "notes_on_the_results": {"notes": ["On 128 k-points, with the screening and the empty bands cut off at 100 eV, G₀W₀'s gap is an unconverged 0.96 eV. Extrapolating the mesh, from 64 and 128 points, changes that by −0.05 eV. Extrapolating the basis, by runs with harder PAW files and cutoffs of up to 400 eV on a coarser mesh, and by a remainder that is fitted to higher cutoffs in small cells, changes it by +0.11 eV. An edge lies between the mesh's points, where the correction is interpolated. The numerical error is about ±0.08 eV, mostly from the basis."]}, "run_times": {"this_property": ["G₀W₀@r²SCAN quasiparticle energies with their ground state, 6 runs (10 atoms): from 8 s (4 k-points, 264 bands, 100 eV screening cutoff) to 51 s (4 k-points, 1,942 bands, 400 eV screening cutoff) on 4 vCPUs (AMD EPYC), summing to 2.1 min.", "r²SCAN single point with band energies (10 atoms, 192 k-points, bands at 19 k-points): 8 s on 4 vCPUs (AMD EPYC).", "Together these used 9.1 vCPU-minutes."]}}